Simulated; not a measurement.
{"formula": "CrMn2Fe5", "space_group": "I4/mmm", "property": "relaxed structure and formation energy", "method": {"name": "r²SCAN", "program": "dft", "known_error": "On magnetic metals in our tests, it missed measured formation enthalpies by 0.08 eV per atom and volumes by 2% on average. Its competing phases and elements may have used any of our builds. Put on one zero, their energies agreed within 0.13 meV per atom in nine of ten, but about one magnetic run in fifty ended in another state."}, "notes": ["A learned potential took the relaxation's first steps, and DFT finished it. No distortion of lower symmetry was looked for, except any that an order of spins or orbitals brings, so the crystal may be unstable against one.", "The hull is built from a list of measured and predicted phases of these elements, in the same method. Most of those were relaxed by a learned potential and then loosely by DFT, which in a few left the potential's cell as it was.", "In our tests the cohesive energies of 22 transition metals missed by 0.4 eV per atom on average, and a compound carries its elements' errors in proportion.", "The states at the Fermi level are averaged over about 0.1 eV.", "A label such as Fe1 counts that element's sites, in the structure's order.", "Our list of phases has no other structure of this formula, so none was compared.", "r²SCAN puts the magnetic metals Cr, Fe and Co too low in energy beside many of their compounds, so one that has been made can seem unstable, most of all where that element is among its competing phases. In our tests, the formation energies of CoSb, Co₂P, Zr₂Co, HfCo₂, FeGe, FeSi and Cr₃Si lay about 0.1 to 0.2 eV per atom above measured ones, but those of Pt's alloys with Cr or Fe (CrPt₃, FePt, FePt₃ and Fe₃Pt) lay about as far below.", "r²SCAN can give a metal moments that are too large, or that the real one lacks, and can choose the wrong order."], "structure": {"cell": {"a": 5.891, "c": 5.68}, "sites": [["Cr", "2a", 0, 0, 0], ["Mn", "4c", 0, 0.5, 0], ["Fe", "2b", 0, 0, 0.5], ["Fe", "8f", 0.25, 0.25, 0.25]], "relaxed_in": "r²SCAN", "before_relaxation": {"source": "a calculated one from the Alexandria database", "space_group": "I4/mmm", "cell": {"a": 5.699, "c": 5.623}, "sites": [["Cr", "2a", 0, 0, 0], ["Mn", "4c", 0, 0.5, 0], ["Fe", "2b", 0, 0, 0.5], ["Fe", "8f", 0.25, 0.25, 0.25]]}}, "values": {"formation_energy_eV_per_atom": 0.163, "energy_above_hull_meV_per_atom": 163, "cohesive_energy_eV_per_atom": 4.0, "band_gap_eV": 0.0, "states_at_fermi_level_per_eV_per_atom": 0.78, "unenhanced_sommerfeld_coefficient_mJ_per_K2_per_mol_of_atoms": 1.84, "density_g_per_cm3": 7.43, "volume_Å3_per_atom": 12.32, "magnetic_order": "ferrimagnetic", "kind_of_order_is_decided_in_this_method": true, "net_moment_μB_per_formula_unit": 16.12, "dimensions_of_bonding": 3, "is_polar": false, "nearest_neighbours_Å": {"Cr–Fe": 2.52, "Fe–Fe": 2.52, "Mn–Fe": 2.52}, "neighbours": {"Cr": "10 Fe (8 at 2.52 and 2 at 2.84 Å) and 4 Mn at 2.95 Å", "Mn": "10 Fe (8 at 2.52 and 2 at 2.95 Å), 2 Mn at 2.84 Å and 2 Cr at 2.95 Å", "Fe1": "8 Fe at 2.52 Å, 2 Cr at 2.84 Å and 4 Mn at 2.95 Å", "Fe2": "2 Cr at 2.52 Å, 4 Mn at 2.52 Å and 8 Fe (2 at 2.52, 2 at 2.84 and 4 at 2.95 Å)"}, "lowest_mixture_of_other_formulas": [{"formula": "Fe", "share_of_atoms": 0.625}, {"formula": "Mn", "share_of_atoms": 0.25}, {"formula": "Cr", "share_of_atoms": 0.125}], "energy_above_that_mixture_meV_per_atom": 163}, "notes_on_the_results": {"notes": ["The formation energy is relative to antiferromagnetic bcc Cr, antiferromagnetic δ-Mn (lower in r²SCAN than its usual form) and ferromagnetic bcc Fe."]}, "run_times": {"relaxation_and_ground_state": ["The learned potential PET-OMat, first guess at the structure, which DFT may not use (8 atoms): 7 s on 4 vCPUs (Intel Xeon).", "r²SCAN single point, 2 runs (8 atoms, spin-polarised): 39 s (5×5×5 k-mesh) and 2.2 min (8×8×8 k-mesh, light settings) on 4 vCPUs (Intel Xeon).", "r²SCAN relaxation, 4 runs (spin-polarised): from 22 s (8 atoms, 8×8×8 k-mesh, 10 steps) to 40 s (8 atoms, 384 k-points, 6 steps) on 16 vCPUs, summing to 2.2 min.", "r²SCAN single point, 16 runs (8 atoms, spin-polarised): from 14 s to 39 s (both of those: 8×8×8 k-mesh, light settings) on 4 vCPUs (Intel Xeon), summing to 6.9 min.", "r²SCAN single point, 32 runs (spin-polarised): from 7 s (16 atoms, 256 k-points, light settings) to 52 s (8 atoms, 8×8×8 k-mesh, light settings) on 16 vCPUs, summing to 10 min.", "r²SCAN single point with band energies (8 atoms, 864 k-points, bands at 216 k-points, spin-polarised): 28 s on 16 vCPUs (Intel Xeon).", "Together these used 4.1 vCPU-hours."]}}